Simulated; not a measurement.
{"formula": "La2BiO5", "space_group": "C2", "property": "orbital make-up of the electronic states", "method": {"name": "r²SCAN, with Löwdin's projections of the states", "program": "our DFT code", "known_error": "In our tests on 61 crystals, our DFT code and VASP agreed within 0.05 eV on a centre and 1 point on a share nine times in ten, but another choice of orbitals often changes a share by 10 to 60% of itself, and typically moves a centre by 0.1 eV, or by 0.3 for an early metal's d and 0.7 for a metal's p."}, "notes": ["Our DFT code projects the states on free atoms' orbitals, made orthogonal by Löwdin's method, and our own script averages over energy, so counts and shares are approximate.", "A shell's centre is the mean energy of the middle 80% of its filled states, over all its element's atoms, and its marks are the means around their 10% and 90% points. Its count includes its share of the bonds, so a formally empty shell has one too.", "What a shell has below the lowest energy that is counted, as in the 2s bands of N, O and F, is left out, so its count can be short.", "Energies are from the valence-band top, and states are counted down to −12 eV, or −17 for Bi 6s. A shell may have gaps between its marks, so its centre is a mean and needn't be a level. Weight in a distant band can pull a mark far out, and the centre too.", "The shares of the highest filled and the lowest empty state are means over any states that are degenerate with them. Those within 0.3 eV can differ, since a flatter band nearby can outweigh that state.", "The rest of the states lies in shells that aren't named, such as most elements' outer s, or in no orbital, as between the atoms. Most metals' empty p shells aren't projected on, so their neighbours' counts and shares take in part of that weight.", "The d shell of La is wide enough to take in part of the neighbours' states, so its weight in the filled states can be too high.", "The f shell of La is empty in the free atom, so its count is mixed in from other states, and its weight in the filled states depends much on the projection.", "r²SCAN puts the empty f levels of La too low, so their share of the lowest empty states can be too high.", "These states are calculated without spin–orbit coupling, which would split Bi 6p.", "The remaining notes are on the crystal's structure and ground state.", "The gap in r²SCAN is typically 20 to 30% too narrow, by our tests."], "structure": {"cell": {"a": 5.684, "b": 17.008, "c": 5.613, "beta": 93.78}, "sites": [["La", "2a", 0, 0, 0], ["La", "2a", 0, 0.3247, 0], ["La", "2a", 0, 0.6618, 0], ["La", "2b", 0, 0.1633, 0.5], ["Bi", "2b", 0, 0.5115, 0.5], ["Bi", "2b", 0, 0.8074, 0.5], ["O", "4c", 0.1603, 0.4259, 0.7337], ["O", "4c", 0.2351, 0.7451, 0.2616], ["O", "4c", 0.2383, 0.585, 0.7373], ["O", "4c", 0.2495, 0.2531, 0.2447], ["O", "4c", 0.248, 0.5518, 0.2616]], "relaxed_in": "r²SCAN", "starting_structure": "a calculated one from the Alexandria database"}, "values": {"filled_shells": {"La 5d": {"electrons_per_atom": 1.1, "centre_eV": -2.2, "lower_mark_eV": -3.8, "upper_mark_eV": -0.9}, "La 4f": {"electrons_per_atom": 0.2, "centre_eV": -1.22, "lower_mark_eV": -3.1, "upper_mark_eV": -0.4}, "Bi 6s": {"electrons_per_atom": 1.4, "centre_eV": -8.45, "lower_mark_eV": -9.9, "upper_mark_eV": -4.1}, "Bi 6p": {"electrons_per_atom": 1.3, "centre_eV": -3.32, "lower_mark_eV": -4.0, "upper_mark_eV": -1.4}, "O 2p": {"electrons_per_atom": 4.8, "centre_eV": -1.63, "lower_mark_eV": -3.6, "upper_mark_eV": -0.5}}, "shares_within_0.3_eV_of_the_valence_band_top_percent": {"O 2p": 83, "Bi 6s": 5, "Bi 6p": 4, "La 5d": 2, "La 4f": 2, "the rest": 3}, "shares_within_0.3_eV_of_the_conduction_band_bottom_percent": {"O 2p": 42, "Bi 6s": 24, "La 5d": 19, "La 4f": 3, "Bi 6p": 1, "the rest": 11}, "shares_of_the_highest_filled_state_percent": {"O 2p": 73, "Bi 6p": 11, "Bi 6s": 10, "La 5d": 2, "La 4f": 1, "the rest": 2}, "shares_of_the_lowest_empty_state_percent": {"O 2p": 39, "Bi 6s": 23, "La 5d": 21, "La 4f": 2, "Bi 6p": 1, "the rest": 14}}, "ground_state": {"method": "r²SCAN", "program": "our DFT code", "energy_above_hull_meV_per_atom": 109, "magnetic_order": "none"}, "run_times": {"this_property": ["Our DFT code, r²SCAN single point with density of states (16 atoms, 5×5×5 k-mesh, 1,210-point k-mesh for the density of states): 99 s on 16 vCPUs (AMD EPYC)."]}}